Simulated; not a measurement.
{"formula": "ThRh3", "space_group": "Pm-3m", "property": "relaxed structure and ground state", "method": {"name": "B3LYP", "program": "dft", "in_general": "The crystal is relaxed with density functional theory in a plane-wave PAW code, using B3LYP, a hybrid functional that was fitted to molecules, with a fifth of exact exchange, with spin. DFT starts from a learned potential's guess (PET-MAD or PET-OMat) where that lies near the starting structure, and from the starting structure too where the guess goes far. A few collinear magnetic orders are tried wherever a moment survives, and the relaxation keeps the starting symmetry unless such an order lowers it. All this is at 0 K, for perfectly ordered crystals, without zero-point energy, spin–orbit coupling, a Hubbard U or long-range dispersion forces. Here r²SCAN relaxes each crystal first and searches its magnetic orders. B3LYP then relaxes it again on a coarser k-mesh, and its energy is corrected to the usual mesh by the change that r²SCAN shows between the two. In HSE06, where we tested it, that leaves an error of about 2 meV per atom in an insulator, and up to 20 in a metal. Where both functionals give a crystal no moments and a gap of over 0.15 eV, and r²SCAN shows that the coarser mesh displaces its structure, that is corrected in the same way."}, "notes": ["Thorium has no stable isotope, so this crystal is radioactive.", "B3LYP began from r²SCAN's result, and ran on a coarser k-mesh. Its energy is corrected to the usual mesh by the change that r²SCAN shows between the two, which in a metal leaves it uncertain by 5 to 20 meV per atom."], "structure": {"cell": {"a": 4.162}, "sites": [["Th", "1a", 0, 0, 0], ["Rh", "3c", 0, 0.5, 0.5]], "relaxed_in": "B3LYP", "starting_structure": "a measured one from the Crystallography Open Database", "before_relaxation": {"space_group": "Pm-3m", "cell": {"a": 4.146}, "sites": [["Th", "1a", 0, 0, 0], ["Rh", "3c", 0, 0.5, 0.5]]}}, "values": {"volume_Å3_per_atom": 18.03, "density_g_per_cm3": 12.45, "formation_energy_eV_per_atom": -0.963, "band_gap_eV": 0.0, "magnetic_order": "none"}, "measured": ["Measured at an unlisted temperature: a = 4.146 Å (Murabayashi and Kleykamp, Journal of the Less-Common Metals 39, 235, 1975; COD 1522560). The relaxed volume is 1.2% larger."], "notes_on_the_results": {"notes": ["Relaxed ThRh₃: space group Pm-3m, 4 atoms in the primitive cell, 18.03 Å³ per atom, 12.45 g/cm³", "Neighbours: Th has 12 Rh at 2.94 Å [cuboctahedron]. Rh has 4 Th at 2.94 Å and 8 Rh at 2.94 Å [cuboctahedron].", "Formation energy: −0.963 eV per atom, from fcc Th (space group Fm-3m) and fcc Rh (space group Fm-3m).", "Magnetism: no moments. No lower state with moments came from a search in r²SCAN, or from a start with high spins in B3LYP.", "r²SCAN had relaxed the crystal to 17.26 Å³ per atom.", "Band gap (B3LYP): none, so it is a metal."]}, "run_times": {"this_calculation": ["r²SCAN single point, 12 runs: from 3 s (4 atoms, 500 k-points) to 34 s (8 atoms, 216 k-points, spin-polarised, light settings) on 4 vCPUs, summing to 1.9 min.", "r²SCAN relaxation, 3 runs (4 atoms): from 12 s (9×9×9 k-mesh, spin-polarised, 5 steps) to 14 s (3,456 k-points, 3 steps) on 4 vCPUs (AMD EPYC), summing to 38 s.", "B3LYP single point, 3 runs (4 atoms, 500 k-points): from 55 s to 8.8 min (spin-polarised) on 16 vCPUs (Intel Xeon), summing to 11 min.", "B3LYP relaxation (4 atoms, 500 k-points, 5 steps): 2.6 min on 16 vCPUs (Intel Xeon).", "Together these used 3.9 vCPU-hours."]}}